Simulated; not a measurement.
{"formula": "Rb2YBiSe4", "space_group": "P2/m", "property": "band gap under pressure", "method": {"name": "r²SCAN+rVV10, from cells of slightly less and more volume with the shape and atoms relaxed, at 0 K", "program": "dft", "known_error": "In our tests of r²SCAN on nine mostly stiff crystals without moments, the gap's dE/d ln V was on average 1.0 eV from the measured one and its dE/dP 7 meV per GPa, though a soft crystal's error per GPa can be many times that."}, "notes": ["The slopes leave out spin–orbit coupling, which can change them.", "The remaining notes are on the crystal's structure and ground state.", "Without spin–orbit coupling, the gap in r²SCAN+rVV10 of a compound of Pb, Bi or Po can be far wider than the real one, as it is in PbTe and Bi₂Te₃.", "With spin–orbit coupling a gap in r²SCAN+rVV10 is usually too narrow, so it needn't be nearer the real one than the gap without."], "values": {"gap_slope_with_pressure_meV_per_GPa": 36.2, "gap_slope_with_log_volume_eV": -1.44, "least_direct_gap_slope_with_log_volume_eV": -1.72, "hydrostatic_bulk_modulus_GPa": 39.8}, "structure": {"cell": {"a": 7.389, "b": 4.238, "c": 8.263, "beta": 107.09}, "sites": [["Rb", "1a", 0, 0, 0], ["Rb", "1e", 0.5, 0.5, 0], ["Y", "1f", 0, 0.5, 0.5], ["Bi", "1g", 0.5, 0, 0.5], ["Se", "2m", 0.227, 0, 0.6991], ["Se", "2n", 0.259, 0.5, 0.2973]], "relaxed_in": "r²SCAN+rVV10", "starting_structure": "a calculated one from the Alexandria database"}, "ground_state": {"method": "r²SCAN+rVV10", "program": "dft", "energy_above_hull_meV_per_atom": 0, "band_gap_eV": 2.15, "band_gap_with_spin_orbit_eV": 1.66, "magnetic_order": "none"}, "notes_on_the_results": {"notes": ["With 2% less and more volume (steps of 0.02 in ln V), and the shape and atoms relaxed, the pressure changes by +0.83 and −0.76 GPa, which is a bulk modulus of 39.8 GPa. Each 1% of volume changes a by 0.30%, b by 0.33% and c by 0.37%, and the angles too.", "The r²SCAN+rVV10 gap changes by +29 meV when squeezed and by −29 meV when stretched, so dE/d ln V is −1.44 eV and dE/dP is 36.2 meV per GPa.", "The least direct gap changes by +33 meV when squeezed and by −35 meV when stretched, so its dE/d ln V is −1.72 eV and its dE/dP is 43.2 meV per GPa."]}, "run_times": {"this_property": ["r²SCAN+rVV10 relaxation in a fixed cell, 7 runs (8 atoms, 168 k-points): from 5 s (2 steps) to 20 s (4 steps) on 16 vCPUs, summing to 86 s.", "r²SCAN+rVV10 single point with band energies, 3 runs (8 atoms, 36 k-points): from 20 s (bands at 48 k-points) to 25 s (bands at 63 k-points) on 4 vCPUs (Intel Xeon), summing to 65 s.", "Together these used 27 vCPU-minutes."]}}